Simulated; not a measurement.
{"formula": "ZrRhZn4", "space_group": "F-43m", "property": "orbital make-up of the electronic states", "method": {"name": "r²SCAN, with Löwdin's projections of the states", "program": "our DFT code", "known_error": "In our tests on 61 crystals, our DFT code and VASP agreed within 0.05 eV on a centre and 1 point on a share nine times in ten, but another choice of orbitals often changes a share by 10 to 60% of itself, and typically moves a centre by 0.1 eV, or by 0.3 for an early metal's d and 0.7 for a metal's p."}, "notes": ["Our DFT code projects the states on free atoms' orbitals, made orthogonal by Löwdin's method, and our own script averages over energy, so counts and shares are approximate.", "A shell's centre is the mean energy of the middle 80% of its filled states, over all its element's atoms, and its marks are the means around their 10% and 90% points. Its count includes its share of the bonds, so a formally empty shell has one too.", "In our tests against measurement (in arXiv:1505.05245 and arXiv:2007.11150), r²SCAN put the d states of Zn and Cd 1.6 to 3.2 eV too high.", "Energies are from the Fermi level, and states are counted down to −12 eV, or −17 for Zr 4d and Zn 3d. A shell may have gaps between its marks, so its centre is a mean and needn't be a level. Weight in a distant band can pull a mark far out, and the centre too.", "Densities of states are of both spins, and are converged to about 5%, except beside narrow peaks and in dips. Those at the Fermi level are averaged over about 0.1 eV, so beside a steep edge they take in its tail.", "The rest of the states lies in shells that aren't named, such as most elements' outer s, or in no orbital, as between the atoms. Most metals' empty p shells aren't projected on, so their neighbours' counts and shares take in part of that weight.", "The remaining notes are on the crystal's structure and ground state.", "r²SCAN can give a metal moments that are too large, or that the real one lacks, and can choose the wrong order."], "values": {"filled_shells": {"Zr 4d": {"electrons_per_atom": 3.6, "centre_eV": -2.76, "lower_mark_eV": -6.9, "upper_mark_eV": -0.2}, "Rh 4d": {"electrons_per_atom": 8.6, "centre_eV": -2.92, "lower_mark_eV": -4.4, "upper_mark_eV": -1.8}, "Zn 3d": {"electrons_per_atom": 9.9, "centre_eV": -8.28, "lower_mark_eV": -9.0, "upper_mark_eV": -7.7}}, "states_at_the_fermi_level_per_eV_per_atom": 1.0, "mean_states_per_eV_per_atom_in_ranges_from_the_fermi_level": {"−1.5 to 0 eV": 0.22, "−0.3 to 0 eV": 0.55, "0 to 0.3 eV": 0.63, "0 to 1.5 eV": 0.6}, "shares_at_the_fermi_level_percent": {"Zr 4d": 53, "Rh 4d": 21, "Zn 3d": 2, "the rest": 24}, "states_at_the_fermi_level_per_eV_per_atom_of_its_element": {"Zr 4d": 3.17, "Rh 4d": 1.26, "Zn 3d": 0.031}}, "structure": {"cell": {"a": 7.057}, "sites": [["Zr", "4a", 0, 0, 0], ["Rh", "4c", 0.25, 0.25, 0.25], ["Zn", "16e", 0.6247, 0.6247, 0.6247]], "relaxed_in": "r²SCAN", "starting_structure": "a calculated one from the Alexandria database"}, "ground_state": {"method": "r²SCAN", "program": "our DFT code", "energy_above_hull_meV_per_atom": 62, "magnetic_order": "ferromagnetic"}, "notes_on_the_results": {"notes": ["Within 1.5 eV of the Fermi level the density of states, per eV and atom and averaged over about 0.1 eV, is highest (1.08) at +0.45 eV. It stays above half of that from +0.28 to +0.68 eV. Unaveraged, it is under 0.002, as in a gap or a very light band, from about −0.52 to −0.27 eV."]}, "run_times": {"this_property": ["Our DFT code, r²SCAN single point with density of states (6 atoms, 9×9×9 k-mesh, 16×16×16 k-mesh for the density of states, spin-polarised): 73 s on 4 vCPUs (Intel Xeon)."]}}